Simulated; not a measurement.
{"material": "amorphous SiO₂/largely crystalline HfO₂ with an oxide layer of Li", "family": "dipole layers between amorphous silica and largely crystalline hafnia", "design": {"dopant": "Li", "codopant": null, "share": 50}, "added_cations_1e14_per_cm2": {"Li": 7.26}, "method": "Learned potentials made this structure. NEP89 quenched the two films, and PET-MAD relaxed them, and then, with every mass set to 25 u, melted the middle of the stack at 5000 K, held it at 3200 K for 4.5 ps, cooled it to 1400 K in 9 ps and then to 100 K, and relaxed it. r²SCAN at 500 eV (PAW, Γ point, dipole correction) then relaxed it for up to 12 steps, towards 0.12 eV/Å. Atoms tagged 0 stayed where the potentials put them, and those tagged 2 moved as one body. The undoped stacks' and crystalline oxides' values were calculated beforehand in the DFT code, with the same PAW files. A threshold shift is the vacuum step of a blank, which is the same stack with a layer of HfO₂, less this stack's.", "check_against_measurements": "This method missed its check: for six elements, differences between mean shifts were 0.32 V off, where 0.25 was allowed and predicting no change gives 0.44. That supports a large change's direction, and not its size. The other quantities are unchecked. No measured shift was compared for Li.", "limits": "There is no silicon channel, gate metal or fixed charge, and the layer was put at the interface by hand. The potentials have no explicit long-range electrostatics. PET-MAD's energies favour large dipoles more than r²SCAN's do, so it probably exaggerates differences between layers. The slab's free faces can set its gap. The melt's height is fixed by an assumed volume for each oxide, which the added thickness mostly repeats.", "note": "This is one small glass. Its step scatters from glass to glass by 0.6 to 1.2 V, depending on the layer, so only the mean of many is a prediction. A state's shares are as the DFT code divides it among the atoms, and another division would give other shares.", "zero_of_the_shifts": "The blank only adds HfO₂ to HfO₂, which should shift nothing, yet its vacuum step lies 0.26 ± 0.05 V from that of the stack with no layer, for an unknown cause. So the zero of these shifts is unsure by about that much, and those from the blank were mostly more negative than the measured ones.", "threshold_shift_of_all_cells_V": {"mean": -0.852, "standard_error": 0.079, "cells": 126, "mean_from_the_stack_with_no_layer": -0.586}, "r2SCAN": {"vacuum_step_hafnia_less_silica_eV": 2.977, "slab_gap_eV": 2.407, "highest_filled_state_shares": {"Si": 0.0, "O": 0.94, "Hf": 0.05, "Li": 0.01}, "lowest_empty_state_shares": {"Si": 0.29, "O": 0.66, "Hf": 0.0, "Li": 0.05}, "threshold_shift_V": -3.374, "largest_force_left_eV_per_angstrom": 0.103, "dopants": {"Li": {"effective_coordination_number": 3.28, "oxygen_bond_angstrom": 1.962, "share_of_its_oxygens_on_Si": 0.58, "share_of_its_oxygens_on_Hf": 0.54}}, "Si_O_Si_bridges": 42, "oxygens_on_one_Si": 12, "O_O_bonds": 0}, "structure_from_the_learned_potentials": {"cell_angstrom": [10.5, 10.5, 28.0], "elements": "Si O O Si Si Si Si O O Si Si O Si O O O O O O Si O O Si O O O O Si O Si O Si O O O O O O Si O O O Si O Si O Si Si O Si O Si Si O O Si O O O O O O O Si O Si O O O O O O O O O O Hf O O O O O O Hf Hf O Hf Hf Hf Hf O Hf O O Hf Hf Hf O O O O O O Hf Hf O O O O O O O Hf O O Hf O O O O O Hf O Hf O O O O O O O Hf O Hf O Hf Hf O O O Hf O Hf Hf Li Li O Li Li Li O O Li Li O Li", "tags": "111001111100101010001101100110101000101010111000011100101001101101110101111211211211111112111211211121221121112122111221211122121221121121112211111111111111", "positions_angstrom": [[0.726, 0.782, 13.061], [4.1, 4.536, 10.452], [5.542, 3.986, 12.766], [3.596, 3.694, 6.439], [5.059, 10.08, 8.259], [9.139, 3.505, 11.576], [2.509, 7.123, 12.298], [6.716, 6.12, 12.104], [9.618, 2.067, 10.955], [4.257, 9.544, 11.274], [6.963, 6.134, 8.027], [6.933, 4.547, 8.317], [9.286, 0.497, 10.995], [4.485, 0.013, 5.049], [3.166, 3.123, 12.441], [4.47, 0.942, 7.563], [1.566, 1.214, 11.658], [0.477, 1.61, 7.706], [4.698, 9.013, 7.111], [1.615, 8.083, 6.898], [3.552, 5.871, 12.614], [10.406, 6.023, 9.123], [4.222, 6.594, 6.392], [0.071, 4.288, 11.292], [8.06, 3.933, 10.436], [10.227, 4.294, 7.048], [6.672, 10.283, 8.426], [7.19, 9.481, 12.155], [1.481, 10.124, 13.859], [5.058, 1.201, 6.046], [8.555, 3.696, 13.017], [3.952, 9.093, 5.648], [9.765, 10.385, 9.521], [4.401, 7.62, 5.111], [2.312, 8.982, 5.689], [0.42, 6.954, 6.826], [3.177, 8.378, 11.515], [8.428, 6.353, 7.324], [4.333, 3.229, 9.478], [5.656, 6.439, 7.134], [10.018, 10.401, 12.297], [4.059, 3.789, 7.987], [3.082, 1.725, 11.601], [3.358, 2.068, 10.031], [7.241, 3.284, 9.229], [4.502, 2.638, 5.595], [7.608, 0.792, 7.527], [0.862, 3.185, 7.523], [8.03, 2.126, 8.398], [7.653, 6.807, 11.08], [4.007, 0.471, 12.008], [0.05, 5.811, 10.722], [9.959, 5.845, 7.565], [2.048, 3.235, 6.423], [7.688, 0.331, 11.322], [10.395, 0.1, 7.96], [7.119, 6.936, 9.458], [1.39, 3.783, 8.95], [3.802, 5.15, 5.791], [4.365, 9.742, 9.648], [4.814, 8.338, 14.405], [8.996, 0.065, 7.098], [2.066, 7.489, 13.796], [4.183, 4.423, 12.137], [0.916, 9.347, 7.699], [9.66, 0.861, 17.044], [5.824, 2.634, 9.653], [8.013, 8.416, 11.226], [6.688, 1.162, 6.211], [1.404, 6.544, 11.223], [2.917, 7.122, 7.307], [9.2, 6.366, 11.343], [3.991, 2.507, 18.652], [5.641, 5.935, 14.954], [6.17, 3.208, 15.343], [6.808, 0.312, 22.951], [6.989, 4.828, 13.965], [9.039, 10.224, 18.107], [8.738, 6.088, 21.311], [1.275, 8.476, 18.552], [0.395, 5.027, 15.32], [10.002, 4.048, 20.57], [2.914, 9.68, 16.326], [4.424, 3.419, 16.574], [7.536, 2.98, 16.779], [6.171, 4.265, 17.758], [2.628, 1.01, 17.239], [5.822, 6.285, 18.161], [0.244, 2.45, 19.625], [5.336, 5.888, 21.821], [9.202, 7.641, 19.246], [5.633, 2.33, 19.929], [9.989, 8.042, 15.452], [3.648, 9.479, 21.779], [6.997, 10.13, 18.177], [10.382, 6.031, 19.921], [7.674, 7.666, 20.605], [1.402, 0.936, 18.851], [3.328, 4.744, 15.322], [2.248, 2.882, 16.434], [6.72, 4.889, 22.795], [8.401, 4.399, 15.648], [0.44, 7.589, 21.075], [5.568, 9.93, 21.761], [1.243, 8.924, 15.415], [6.529, 8.377, 18.982], [7.482, 2.754, 20.861], [6.382, 6.033, 20.064], [10.427, 5.841, 17.789], [4.748, 7.438, 16.845], [2.06, 2.551, 20.696], [3.658, 10.262, 18.787], [2.812, 0.623, 20.523], [6.134, 7.958, 21.931], [8.05, 6.652, 14.377], [6.544, 7.818, 15.28], [0.542, 0.27, 16.409], [6.453, 0.344, 20.144], [4.694, 4.175, 20.798], [6.612, 1.683, 18.113], [3.581, 6.619, 22.323], [2.959, 4.144, 19.742], [4.34, 1.444, 16.227], [9.348, 6.188, 16.105], [8.616, 9.345, 21.222], [9.96, 0.88, 20.666], [1.303, 3.844, 18.544], [8.973, 2.475, 22.9], [0.441, 2.132, 13.817], [1.909, 5.714, 20.288], [4.528, 1.365, 21.347], [1.665, 4.921, 16.866], [9.593, 2.301, 17.855], [8.25, 1.004, 21.782], [6.518, 9.63, 16.309], [10.315, 9.3, 19.891], [8.374, 4.131, 21.996], [2.202, 7.13, 16.375], [3.879, 7.44, 19.586], [3.644, 5.038, 17.923], [2.531, 7.747, 21.079], [1.527, 9.678, 20.827], [3.738, 6.732, 15.045], [3.135, 8.384, 18.005], [7.881, 8.937, 9.379], [9.096, 8.094, 13.757], [7.41, 6.759, 16.957], [0.938, 2.764, 10.409], [4.653, 10.132, 15.555], [7.434, 0.173, 15.005], [8.494, 1.249, 15.955], [7.51, 9.324, 13.705], [9.854, 3.526, 14.523], [2.512, 5.229, 9.205], [5.687, 9.105, 11.781], [1.932, 3.222, 14.523]]}, "structure_after_r2SCAN": {"cell_angstrom": [10.5, 10.5, 28.0], "elements": "Si O O Si Si Si Si O O Si Si O Si O O O O O O Si O O Si O O O O Si O Si O Si O O O O O O Si O O O Si O Si O Si Si O Si O Si Si O O Si O O O O O O O Si O Si O O O O O O O O O O Hf O O O O O O Hf Hf O Hf Hf Hf Hf O Hf O O Hf Hf Hf O O O O O O Hf Hf O O O O O O O Hf O O Hf O O O O O Hf O Hf O O O O O O O Hf O Hf O Hf Hf O O O Hf O Hf Hf Li Li O Li Li Li O O Li Li O Li", "tags": "111001111100101010001101100110101000101010111000011100101001101101110101111211211211111112111211211121221121112122111221211122121221121121112211111111111111", "positions_angstrom": [[0.725, 0.746, 12.998], [4.082, 4.5, 10.424], [5.527, 3.908, 12.701], [3.596, 3.694, 6.439], [5.059, 10.08, 8.259], [9.146, 3.464, 11.562], [2.498, 7.089, 12.231], [6.642, 6.064, 12.012], [9.619, 2.049, 10.887], [4.242, 9.503, 11.239], [6.963, 6.134, 8.027], [6.933, 4.547, 8.317], [9.28, 0.486, 10.959], [4.485, 0.013, 5.049], [3.126, 3.083, 12.371], [4.47, 0.942, 7.563], [1.555, 1.15, 11.565], [0.477, 1.61, 7.706], [4.698, 9.013, 7.111], [1.615, 8.083, 6.898], [3.54, 5.839, 12.53], [10.38, 6.007, 9.112], [4.222, 6.594, 6.392], [0.068, 4.261, 11.278], [8.076, 3.914, 10.418], [10.227, 4.294, 7.048], [6.672, 10.283, 8.426], [7.178, 9.476, 12.094], [1.498, 10.089, 13.762], [5.058, 1.201, 6.046], [8.528, 3.629, 12.983], [3.952, 9.093, 5.648], [9.774, 10.363, 9.499], [4.401, 7.62, 5.111], [2.312, 8.982, 5.689], [0.42, 6.954, 6.826], [3.169, 8.327, 11.422], [8.428, 6.353, 7.324], [4.327, 3.198, 9.464], [5.656, 6.439, 7.134], [9.992, 10.383, 12.257], [4.059, 3.789, 7.987], [3.067, 1.673, 11.556], [3.364, 2.019, 9.986], [7.237, 3.282, 9.228], [4.502, 2.638, 5.595], [7.608, 0.792, 7.527], [0.862, 3.185, 7.523], [8.03, 2.126, 8.398], [7.63, 6.785, 11.072], [3.998, 0.427, 11.98], [0.026, 5.78, 10.708], [9.959, 5.845, 7.565], [2.048, 3.235, 6.423], [7.679, 0.3, 11.222], [10.395, 0.1, 7.96], [7.111, 6.959, 9.435], [1.39, 3.783, 8.95], [3.802, 5.15, 5.791], [4.317, 9.733, 9.609], [4.798, 8.254, 14.207], [8.996, 0.065, 7.098], [2.021, 7.462, 13.699], [4.165, 4.377, 12.112], [0.916, 9.347, 7.699], [9.61, 0.819, 16.866], [5.824, 2.618, 9.627], [8.033, 8.38, 11.234], [6.688, 1.162, 6.211], [1.417, 6.496, 11.125], [2.917, 7.122, 7.307], [9.17, 6.316, 11.315], [3.983, 2.468, 18.464], [5.619, 5.877, 14.889], [6.204, 3.154, 15.217], [6.808, 0.259, 22.78], [6.964, 4.783, 13.928], [8.998, 10.189, 17.93], [8.738, 6.036, 21.14], [1.258, 8.482, 18.326], [0.369, 4.997, 15.181], [10.002, 3.995, 20.398], [2.907, 9.665, 16.173], [4.429, 3.38, 16.4], [7.545, 2.956, 16.7], [6.162, 4.227, 17.615], [2.634, 1.008, 17.081], [5.762, 6.244, 18.029], [0.244, 2.398, 19.47], [5.336, 5.836, 21.649], [9.207, 7.593, 19.073], [5.627, 2.295, 19.776], [9.95, 8.03, 15.35], [3.649, 9.427, 21.608], [6.961, 10.082, 18.039], [10.371, 5.982, 19.776], [7.675, 7.614, 20.434], [1.412, 0.899, 18.682], [3.306, 4.703, 15.126], [2.24, 2.856, 16.263], [6.721, 4.837, 22.623], [8.38, 4.397, 15.558], [0.441, 7.537, 20.904], [5.568, 9.878, 21.589], [1.207, 8.896, 15.347], [6.509, 8.328, 18.825], [7.482, 2.702, 20.69], [6.385, 5.978, 19.888], [10.415, 5.782, 17.643], [4.728, 7.437, 16.684], [2.06, 2.499, 20.524], [3.686, 10.229, 18.621], [2.813, 0.571, 20.352], [6.134, 7.906, 21.76], [8.009, 6.649, 14.243], [6.501, 7.796, 15.185], [0.502, 0.244, 16.246], [6.454, 0.291, 19.972], [4.694, 4.123, 20.626], [6.599, 1.646, 17.96], [3.582, 6.567, 22.152], [2.951, 4.094, 19.582], [4.333, 1.421, 16.018], [9.319, 6.181, 16.009], [8.617, 9.293, 21.051], [9.961, 0.827, 20.495], [1.302, 3.787, 18.377], [8.973, 2.423, 22.729], [0.433, 2.13, 13.682], [1.909, 5.662, 20.117], [4.529, 1.313, 21.176], [1.647, 4.886, 16.726], [9.572, 2.258, 17.686], [8.251, 0.952, 21.61], [6.433, 9.614, 16.176], [10.31, 9.257, 19.734], [8.375, 4.078, 21.825], [2.18, 7.095, 16.25], [3.878, 7.379, 19.397], [3.643, 5.01, 17.743], [2.532, 7.695, 20.907], [1.527, 9.626, 20.656], [3.718, 6.688, 14.944], [3.136, 8.377, 17.851], [7.858, 8.923, 9.416], [9.043, 8.129, 13.716], [7.384, 6.722, 16.826], [0.93, 2.736, 10.406], [4.588, 10.092, 15.367], [7.232, 0.262, 14.9], [8.464, 1.229, 15.773], [7.462, 9.371, 13.644], [9.823, 3.472, 14.485], [2.495, 5.211, 9.382], [5.704, 9.071, 11.641], [1.879, 3.28, 14.398]]}, "run_times": ["melt and quench of 2 cells with the learned potential PET-MAD, 64 runs (156 atoms): 1,979 to 5,468 s each on 4 vCPUs (AMD EPYC, Intel Xeon).", "r²SCAN relaxation, 126 runs (156 atoms): 79 to 797 s each on 16 vCPUs (AMD EPYC, Intel Xeon).", "HSE06 single point, 4 runs (156 atoms): 360 to 636 s each on 16 vCPUs (AMD EPYC, Intel Xeon)."]}